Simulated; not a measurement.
{"formula": "ScNiZn5", "space_group": "P4/mmm", "property": "relaxed structure and formation energy", "method": {"name": "r²SCAN", "program": "dft", "known_error": "On alloys and other crystals with few anions or none in our tests, it missed measured formation enthalpies by 0.05 eV per atom and volumes by 1.5% on average. Its competing phases and elements may have used any of our builds. Put on one zero, their energies agreed within 0.13 meV per atom in nine of ten, but about one magnetic run in fifty ended in another state."}, "notes": ["A learned potential took the relaxation's first steps, and DFT finished it. No distortion of lower symmetry was looked for, except any that an order of spins or orbitals brings, so the crystal may be unstable against one.", "The hull is built from a list of measured and predicted phases of these elements, in the same method. Most of those were relaxed by a learned potential and then loosely by DFT, which in a few left the potential's cell as it was.", "In our tests the cohesive energies of 22 transition metals missed by 0.4 eV per atom on average, and a compound carries its elements' errors in proportion.", "The states at the Fermi level are averaged over about 0.1 eV.", "A label such as Zn1 counts that element's sites, in the structure's order.", "The formation energy is relative to hcp Sc (ferromagnetic in r²SCAN, unlike the real metal; the moments lower that metal by about 40 meV per Sc atom), ferromagnetic fcc Ni and hcp Zn.", "Our list of phases has no other structure of this formula, so none was compared."], "structure": {"cell": {"a": 4.152, "c": 6.29}, "sites": [["Sc", "1a", 0, 0, 0], ["Ni", "1b", 0, 0, 0.5], ["Zn", "1c", 0.5, 0.5, 0], ["Zn", "4i", 0, 0.5, 0.2975]], "relaxed_in": "r²SCAN", "before_relaxation": {"source": "a calculated one from the Alexandria database", "space_group": "P4/mmm", "cell": {"a": 4.203, "c": 6.397}, "sites": [["Sc", "1a", 0, 0, 0], ["Ni", "1b", 0, 0, 0.5], ["Zn", "1c", 0.5, 0.5, 0], ["Zn", "4i", 0, 0.5, 0.2969]]}}, "values": {"formation_energy_eV_per_atom": -0.24, "energy_above_hull_meV_per_atom": 68, "cohesive_energy_eV_per_atom": 2.53, "band_gap_eV": 0.0, "states_at_fermi_level_per_eV_per_atom": 0.48, "unenhanced_sommerfeld_coefficient_mJ_per_K2_per_mol_of_atoms": 1.14, "density_g_per_cm3": 6.59, "volume_Å3_per_atom": 15.49, "magnetic_order": "none", "dimensions_of_bonding": 3, "is_polar": false, "nearest_neighbours_Å": {"Ni–Zn": 2.44, "Zn–Zn": 2.55, "Sc–Zn": 2.8}, "neighbours": {"Sc": "12 Zn (8 at 2.80 and 4 at 2.94 Å) and 2 Ni at 3.15 Å", "Ni": "8 Zn at 2.44 Å and 2 Sc at 3.15 Å", "Zn1": "8 Zn at 2.80 Å and 4 Sc at 2.94 Å [cuboctahedron]", "Zn2": "2 Ni at 2.44 Å, 7 Zn (1 at 2.55, 2 at 2.80 and 4 at 2.94 Å) and 2 Sc at 2.80 Å"}, "lowest_mixture_of_other_formulas": [{"formula": "ScNiZn4", "space_group": "P-62m", "share_of_atoms": 0.685, "formation_energy_eV_per_atom": -0.341, "structure_is_from": "our own calculations"}, {"formula": "Sc3Zn17", "space_group": "Im-3", "share_of_atoms": 0.191, "formation_energy_eV_per_atom": -0.263, "structure_is_from": "the Materials Project"}, {"formula": "Ni16Zn53", "space_group": "Cmce", "share_of_atoms": 0.124, "formation_energy_eV_per_atom": -0.201, "structure_is_from": "the Materials Project"}], "energy_above_that_mixture_meV_per_atom": 68}, "notes_on_the_results": {"notes": ["No lower state came from starting with parallel or opposed spins."]}, "run_times": {"relaxation_and_ground_state": ["The learned potential PET-OMat, first guess at the structure, which DFT may not use (7 atoms): 10 s on 4 vCPUs (AMD EPYC).", "r²SCAN single point, 11 runs: from 7 s (7 atoms, 288 k-points, light settings) to 26 s (14 atoms, 144 k-points, spin-polarised, light settings) on 4 vCPUs (AMD EPYC), summing to 2.6 min.", "r²SCAN relaxation (7 atoms, 384 k-points, 6 steps): 18 s on 4 vCPUs (AMD EPYC).", "r²SCAN single point with band energies (7 atoms, 392 k-points, bands at 193 k-points): 14 s on 4 vCPUs (AMD EPYC).", "Together these used 13 vCPU-minutes."]}}